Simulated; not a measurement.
{"capacitor": "A film of wurtzite GaN (0001), 8 cation planes thick, at the polar bulk's lattice, between Rh(111) electrodes", "model": "It's a periodic stack at 0 K, which starts as one domain with abrupt, coherent interfaces, though the search may move their outermost anions. One slab of the electrode joins the film's top to the next image's bottom, which shorts the capacitor. The cell's area is 26.3 Å², each plane has 3 of the film's cations, and the electrodes are strained onto it. Unless a change is named, the film starts stoichiometric, in whole bilayers. Polarisation is counted from the flat, layered form's, so it points to the metal-polar face.", "method": "Plane-wave PAW DFT in VASP 6.6.1 at 520 eV, with 6 irreducible k-points, Gaussian smearing of 0.15 eV and no spin. For each face the learned potential PET-MAD proposed structures, from a basin-hopping search of the registry and the outermost atoms' places, at one orientation of the electrode. Where it found several low ones, they were ranked by three DFT steps each, in a film of 6 cation planes whose middle was held as in the bulk. The whole stack's atoms and its third cell vector were then relaxed in r²SCAN+rVV10, with PET-MAD proposing the steps. Every other method is a single point on that structure. A barrier is the distance from the Fermi level to the film's band edge, extrapolated to its outermost cations along the straight line of the electrostatic potential at its middle's atoms, whose slope is the field. In a polar (001) fluorite that line is fitted with a tail from each face, which falls to 31% a plane, so its field is the one that the middle would have without the faces' distortions. r²SCAN+rVV10's edges are those of a crystal that repeats the film's middle, on a Γ-centred mesh and without spin–orbit coupling. Each other method's edges are those, moved by its difference from r²SCAN+rVV10 in the bulk. r²SCAN+rVV10, PBEsol, LDA and RPBE, whose gaps are too small, are each self-consistent in the whole stack. The values with HSE06's edges keep r²SCAN+rVV10's potential and Fermi level in the stack. The polarisation is the Berry phase of the crystal that repeats the middle, and the displacement field adds the electrons' response to the film's field, by PBEsol's optical permittivity. A layer's offset is null where it lacks a fifth or more of the bulk's anions. A contact is a pair within 1.2 times the sum of its covalent radii, and isn't a bond where anions lie between two metals.", "known_errors": "These ideal interfaces miss our marks against measured ones, which are rough, oxidised and full of defects. Our 52 barriers with HSE06's edges are a mean of 0.6 eV (28%) off, counting three that we couldn't calculate as wholly wrong, and their changes between electrodes 0.47 eV (94%), with 71% of signs right. In GaN the Fermi level always came out too near the valence band, by up to 1.2 eV. In our own tests, HSE06 in the whole stack differed from its edges alone by a mean of 0.15 eV, and by up to 0.7 (25%). An electrode twice as thick moved two stacks' barriers by up to 0.07 eV (3%), and Quantum ESPRESSO matched VASP's PBEsol barriers to a mean of 0.01 eV (under 1%). The barriers' changes on switching also miss our mark. Eight are a mean of 0.7 eV (130%) from measured ones, which is worse than guessing no change. SrRuO₃'s screening length on BaTiO₃ is 2.1 and 3.4 times two measured ones. An electrode twice as thick moved two stacks' changes by 0.05 eV (14 and 10%). Faces of nearly the same energy can have very different barriers, and the search can miss a lower one. Between HfO₂, Hf₀.₅Zr₀.₅O₂ and ZrO₂ on one electrode, beyond the usual shift between those films, 30% of the barriers differed by over 0.25 eV (14% of their mean), and the worst by 2.5 eV, which can reverse the change on switching. So such a difference may come from the face that was found, and not from the film or electrode.", "numerical_checks": "The relaxation took 4 DFT points, and left a largest force of 0.026 eV/Å. A single point with spin ended with no moment over 0.05 µB. A finer k-mesh moves PBEsol's barriers by up to 0.004 eV (0.2% of its gap), and the voltage across the film from 0.171 to 0.171 V (by 0%).", "the_film's_bulk": {"lattice": "stress-free", "atoms_in_its_cell": 4, "that_cell's_r²SCAN+rVV10_edges_A": [3.181, 3.181, 5.181], "angles_deg": [90.0, 90.0, 120.0], "gaps_eV": {"r²SCAN+rVV10": 2.32, "PBEsol": 1.91, "LDA": 1.96, "RPBE": 2.01, "TASK": 3.0, "HSE06": 3.25}, "the_polar_phase's_r²SCAN+rVV10_polarisation_across_the_film_uC_per_cm2": 133.9, "its_PBEsol_optical_permittivity": 5.9}, "the_electrodes": {"crystal": "fcc Rh", "face": "Rh(111)", "r²SCAN+rVV10_bulk_a_b_c_A": [3.795, 3.795, 3.795], "principal_strains_to_fit_the_film_percent": [2.7, 2.7], "atomic_planes": 5, "atoms_in_its_first_plane": {"Rh": 4}}, "on_switching": {"about": "The downward state is the upward one inverted. Each polarity has its own lowest interfaces, so these include any change in their bonding or registry, which a real electrode may not follow. The effective screening length is ε₀ times the barrier's change over the displacement field's, and is negative where that bonding outweighs the imperfect screening.", "either_electrode": {"electron_barrier_with_the_polarisation_pointing_away_less_towards_it_eV": {"r²SCAN+rVV10": -0.17, "PBEsol": -0.17, "LDA": -0.17, "RPBE": -0.17, "the_methods_agree_in_sign": "yes", "PBEsol_on_a_finer_k-mesh": -0.17}, "r²SCAN+rVV10_effective_screening_length_A": -0.006}}, "polarised_upwards": {"outcome": "It stays polar, with 100% of the bulk's polarisation across its middle.", "between_the_outermost_cation_planes_A": 18.18, "barriers_at_the_bottom_and_top_eV": {"HSE06's edges on r²SCAN+rVV10's line-up": {"for_electrons": [1.64, 1.81], "for_holes": [1.61, 1.44]}, "r²SCAN+rVV10": {"for_electrons": [1.27, 1.43], "for_holes": [1.05, 0.88]}, "PBEsol": {"for_electrons": [0.98, 1.15], "for_holes": [0.93, 0.76]}, "LDA": {"for_electrons": [1.04, 1.2], "for_holes": [0.93, 0.76]}, "RPBE": {"for_electrons": [1.04, 1.21], "for_holes": [0.97, 0.8]}, "PBEsol_on_a_finer_k-mesh": {"for_electrons": [0.98, 1.15], "for_holes": [0.92, 0.75]}}, "upward_field_in_the_film_MV_per_cm": {"r²SCAN+rVV10": 0.9, "PBEsol": 0.9, "LDA": 0.9, "RPBE": 0.9}, "r²SCAN+rVV10_in_the_middle": {"upward_polarisation_of_its_structure_at_no_field_uC_per_cm2": 134.3, "upward_displacement_field_uC_per_cm2": 134.7, "strain_across_the_film_percent": 0.0}, "r²SCAN+rVV10_cation_planes_from_the_bottom": {"height_A": [0.0, 2.59, 5.18, 7.77, 10.36, 12.95, 15.54, 18.18], "cations'_offset_above_their_layer's_anions_A": [0.62, 0.64, 0.64, 0.64, 0.64, 0.64, 0.64, 0.7], "that_offset_in_the_bulk_A": [0.64, 0.64, 0.64, 0.64, 0.64, 0.64, 0.64, 0.64], "states_at_the_Fermi_level_per_eV_and_cation": [0.045, 0.0046, 0.00077, 0.00027, 0.0007, 0.0035, 0.023, 0.056], "cations'_mean_Bader_charge_e": [1.6, 1.62, 1.62, 1.62, 1.62, 1.62, 1.61, 1.36]}, "r²SCAN+rVV10_interfaces": {"bottom": {"outermost_cations_to_the_electrode's_first_plane_A": 2.64, "that_plane's_buckling_A": 0.13, "outermost_non-metals'_heights_beyond_those_cations_A": {"N": [0.61, 0.62, 0.63]}, "contacts_from_the_film_to_the_electrode": [{"pair": "N–Rh", "per_nm2": 11.4, "shortest_and_mean_A": [2.11, 2.12]}, {"pair": "Ga–Rh", "per_nm2": 26.6, "shortest_and_mean_A": [2.68, 3.02]}], "Bader_charge_of_the_electrode's_nearer_half_e_per_nm2": 2.45, "outermost_non-metals'_mean_Bader_charges_e": {"N": -1.42}, "search": "PET-MAD relaxed 192 structures, and DFT tried 2. In J/m² over the chosen one they had 0.02, 0.00 in r²SCAN+rVV10, roughly, and -0.01, 0.00 on PET-MAD."}, "top": {"outermost_cations_to_the_electrode's_first_plane_A": 2.3, "that_plane's_buckling_A": 0.1, "outermost_non-metals'_heights_beyond_those_cations_A": {"N": [-0.7, -0.69, -0.69]}, "contacts_from_the_film_to_the_electrode": [{"pair": "Ga–Rh", "per_nm2": 26.6, "shortest_and_mean_A": [2.44, 2.7]}], "Bader_charge_of_the_electrode's_nearer_half_e_per_nm2": -2.29, "outermost_non-metals'_mean_Bader_charges_e": {"N": -1.56}, "search": "PET-MAD relaxed 192 structures, and DFT tried 3. In J/m² over the chosen one they had 0.00, 0.00, 0.03 in r²SCAN+rVV10, roughly, and 0.00, 0.01, 0.03 on PET-MAD."}}, "r²SCAN+rVV10_structure": {"formula": "N24Ga24Rh20", "cell_A": [[0.0, 5.51, 0.0], [-4.772, 2.755, 0.0], [-0.039, -1.805, 31.678]], "atoms_x_y_z_A": "Rh -0.84 4.12 -4.76; Rh -3.16 2.69 -4.76; Rh -0.74 1.38 -4.75; Rh -3.17 5.50 -4.74; Rh -4.76 8.23 -2.73; Rh 0.00 2.87 -2.61; Rh -2.50 4.05 -2.60; Rh -2.25 1.30 -2.60; N -0.01 3.64 -0.63; N -3.15 3.71 -0.62; N -1.64 0.95 -0.61; Ga -0.01 0.02 -0.05; Ga -1.60 2.77 0.02; Ga -3.19 5.53 0.03; N -0.01 0.01 1.91; N -1.60 2.77 1.98; N -3.19 5.52 1.98; Ga -1.59 0.93 2.59; Ga -3.19 3.68 2.59; Ga -0.01 3.69 2.59; N -1.59 0.92 4.54; N -3.20 3.68 4.54; N -0.01 3.69 4.54; Ga -1.60 2.76 5.18; Ga -3.19 5.52 5.18; Ga -0.01 0.01 5.19; N -1.60 2.77 7.13; N -3.19 5.52 7.13; N -0.01 0.01 7.14; Ga -1.60 0.93 7.77; Ga -3.19 3.69 7.77; Ga -0.01 3.69 7.77; N -1.60 0.94 9.72; N -3.19 3.70 9.72; N -0.01 3.70 9.72; Ga -0.01 0.03 10.36; Ga -1.60 2.78 10.36; Ga -3.19 5.54 10.36; N -0.01 0.03 12.31; N -1.60 2.78 12.31; N -3.19 5.53 12.31; Ga -1.60 0.94 12.95; Ga -0.01 3.70 12.95; Ga -3.19 3.70 12.96; N -1.60 0.94 14.89; N -0.01 3.70 14.89; N -3.20 3.70 14.91; Ga -0.02 0.02 15.54; Ga -1.60 2.78 15.54; Ga -3.20 5.55 15.54; N -0.03 0.02 17.49; N -1.59 2.78 17.49; N -3.20 5.55 17.49; Ga -3.19 3.70 18.11; Ga -1.61 0.95 18.21; Ga -0.01 3.70 18.22; Rh -3.19 6.45 20.45; Rh -0.81 2.31 20.45; Rh -0.82 5.07 20.46; Rh -3.20 3.69 20.56; Rh -0.03 3.69 22.61; Rh -2.41 2.29 22.62; Rh -0.04 0.94 22.62; Rh -2.40 5.08 22.62; Rh -1.62 3.67 24.76; Rh -4.00 5.07 24.76; Rh -4.01 2.32 24.76; Rh -1.62 6.43 24.78"}}, "run_times": ["r²SCAN+rVV10 relaxation of the film's bulk crystal in VASP (4 atoms): 376 s on 32 vCPUs (AMD EPYC).", "r²SCAN+rVV10, PBEsol, LDA, RPBE, TASK band edges of the film's bulk crystal in VASP (4 atoms): 32 s on 32 vCPUs (AMD EPYC).", "HSE06 band edges of the film's bulk crystal in VASP (4 atoms): 191 s on 32 vCPUs (AMD EPYC).", "r²SCAN+rVV10 Berry phases and PBEsol optical permittivity of the film's bulk crystal in VASP (4 atoms): 230 s on 32 vCPUs (AMD EPYC).", "r²SCAN+rVV10 relaxation of an electrode's bulk crystal in VASP (4 atoms): 387 s on 16 vCPUs (AMD EPYC).", "search for an interface's structure with the learned potential PET-MAD, 2 runs (44 atoms): 144 to 196 s each on 32 vCPUs (Intel Xeon).", "first relaxation of a capacitor with the learned potential PET-MAD, 5 runs (56 to 68 atoms): 11 to 18 s each on 8 vCPUs (AMD EPYC).", "r²SCAN+rVV10 relaxation of a capacitor in VASP, with steps from PET-MAD, 5 runs (56 to 68 atoms): 1,099 to 2,061 s each on 32 vCPUs (AMD EPYC, Intel Xeon).", "r²SCAN+rVV10 single point of a capacitor in VASP, with Bader charges by critic2 (68 atoms): 636 s on 32 vCPUs (AMD EPYC).", "PBEsol, LDA, RPBE single points of a capacitor in VASP (68 atoms): 616 s on 32 vCPUs (AMD EPYC).", "PBEsol single point of a capacitor in VASP (68 atoms): 411 s on 32 vCPUs (AMD EPYC).", "r²SCAN+rVV10 single point of a capacitor with spin in VASP (68 atoms): 1,027 s on 32 vCPUs (AMD EPYC).", "single points of a capacitor in VASP, with no result: 645 s on 32 vCPUs (AMD EPYC).", "r²SCAN+rVV10 band edges and Berry phase of a crystal that repeats the film's middle in VASP (4 atoms): 28 s on 32 vCPUs (Intel Xeon)."]}